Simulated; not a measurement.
{"material": "amorphous Zr₀.₆Al₀.₄O₁.₈ on monolayer WS₂", "family": "amorphous insulators on monolayer channels", "design": {"channel": "WS2", "host": "Zr", "guest": "Al", "share": 0.4, "nitrogen": 0}, "what": "one periodic stack of amorphous Zr₀.₆Al₀.₄O₁.₈ and monolayer WS₂, with two interfaces", "formula": "Al16W12Zr24H8O76S24", "method": "A stack is periodic, with one perfect trigonal prismatic sheet of 12 formula units between the two faces of a film of the insulator. The film was melted and quenched alone by the learned potential PET-MAD, with every mass set to 25 u, and four hydrogens on each face, which extra anions balance (two H₂O in an oxide). Restraints kept it within 21 Å, the anions apart, and each hydrogen on an anion near its face. That potential, with D3's dispersion, laid the sheet on the film and set the stack's height. Then r²SCAN+rVV10 relaxed its atoms for up to about eight steps at Γ, and r²SCAN at one other k-point lined up the sheet and the film's middle by the potentials at their atoms. The insulator's edges are medians over 6 cells of the glass alone, which PET-MAD quenched and r²SCAN relaxed. They are from PBE0 with 1/ε∞ of exact exchange, in one snapshot of PET-MAD's zero-point and 300 K vibrations. The sheet is cut from the 2H crystal, as r²SCAN+rVV10 relaxes that. Its edges are the free sheet's in HSE06, each moved as spin–orbit coupling moves r²SCAN's. The code is our DFT code, but for the crystal, the spin–orbit shifts and the glass's ε∞, which are VASP's.", "check_against_measurements": {"summary": "This method failed its check, against 20 barriers for holes by photoemission on MoS₂ and WS₂ of one or more layers. A change of insulator was 1.31 eV off (root mean square), where 0.5 was allowed and predicting no change gives 1.28. The values were 1.0 eV off, and the worst, one each of TiO₂ and ZnO, 2.5 eV. Three changes of channel on silica were 0.95 eV off, against 0.57. Six conduction edges by internal photoemission were from 0.4 eV too low to 1.4 eV too high. These figures are from before hydrogen was tethered to the anions in the melt. The channel's gap, which the barrier for electrons subtracts, is unchecked, as are the density, the permittivity and the bonds.", "properties": {}}, "caveats": ["The barriers rest on the dipoles of the film's faces, which the potential and the assumed amount of hydrogen set, and the standard errors leave that out. The potential feels no long-range field, and nothing keeps a film unpolarised. So a stack's barriers are for the film's middle, between faces whose own can differ by 2 eV. An insulator that is grown on a sheet may meet it quite differently, and its screening of the sheet's gap isn't included.", "A stack has a gap if r²SCAN gives it over 0.3 eV at its one k-point. The others are averaged in, and the mean is unsound if they are the majority.", "By our own rule, a cell is partly crystallised if its cations' strongest Bragg peak is over half a perfect crystal's. Glassy ones have 0.15 to 0.4 of it, and some lie between.", "The hybrid's gaps of these glasses can miss those of real films by about 2 eV either way. Silica's is 9.9 eV against a measured 8.9 (Afanas'ev and Stesmans, 2000).", "The quick quench leaves defects in some films, such as molecules of water, or silicon with under four anions."], "against_photoemission": "This very pair wasn't compared. In the check's ZrO₂ on monolayer WS₂, the barrier for holes is 0.57 eV below one group's measured value. This design may miss by another amount.", "this_stack": {"electron_barrier_ev": 1.983, "hole_barrier_ev": 2.008, "r2scan_gap_at_one_k_point_ev": 2.481}, "mean_of_all_stacks": {"electron_barrier_ev": 1.717, "hole_barrier_ev": 2.273, "percent_with_a_gap": 100.0}, "partly_crystallised": false, "strongest_bragg_peak_of_the_cations": 0.33, "closest_pair_across_without_hydrogen": {"atoms": "S–O", "angstrom": 3.12}, "hydrogens_on_no_anion": 0, "quench_ps": 14.1, "structure_from_learned_potential": {"lattice_angstrom": [[10.97, 0.0, 0.0], [-5.485, 9.5, 0.0], [0.0, 0.0, 26.597]], "sites_fractional": [["W", 0.1645, 0.6517, 0.0614], ["S", 0.8313, 0.318, 0.0028], ["S", 0.8306, 0.3179, 0.1201], ["W", 0.3309, 0.984, 0.0611], ["S", 0.9978, 0.6515, 0.0028], ["S", 0.9979, 0.6516, 0.1202], ["W", 0.1648, 0.1515, 0.0614], ["S", 0.8311, 0.8185, 0.0031], ["S", 0.8312, 0.8182, 0.1204], ["W", 0.3312, 0.4848, 0.0613], ["S", 0.9968, 0.1505, 0.0036], ["S", 0.9982, 0.152, 0.1202], ["W", 0.4973, 0.8177, 0.0615], ["S", 0.1641, 0.4843, 0.0029], ["S", 0.1644, 0.4847, 0.12], ["W", 0.4977, 0.3174, 0.0612], ["S", 0.1641, 0.9851, 0.0026], ["S", 0.1648, 0.9853, 0.1199], ["W", 0.6643, 0.6518, 0.0616], ["S", 0.3315, 0.318, 0.003], ["S", 0.3315, 0.3187, 0.1197], ["W", 0.8305, 0.9839, 0.062], ["S", 0.4977, 0.651, 0.0028], ["S", 0.4971, 0.6511, 0.1202], ["W", 0.6641, 0.1512, 0.0613], ["S", 0.3311, 0.8175, 0.0025], ["S", 0.3309, 0.8183, 0.1201], ["W", 0.8315, 0.4847, 0.0614], ["S", 0.4977, 0.1516, 0.0023], ["S", 0.497, 0.1499, 0.1193], ["W", 0.9976, 0.8179, 0.0616], ["S", 0.6643, 0.4848, 0.0029], ["S", 0.6647, 0.4851, 0.1197], ["W", 0.9973, 0.3182, 0.0615], ["S", 0.665, 0.9844, 0.0029], ["S", 0.6638, 0.9849, 0.1203], ["Zr", 0.1624, 0.4935, 0.551], ["Al", 0.8727, 0.4799, 0.7276], ["O", 0.1068, 0.0813, 0.5311], ["O", 0.0706, 0.1765, 0.4376], ["Al", 0.9956, 0.5519, 0.4528], ["O", 0.3909, 0.8095, 0.3842], ["Zr", 0.4186, 0.1223, 0.65], ["Al", 0.8546, 0.2498, 0.4972], ["O", 0.0053, 0.424, 0.4937], ["O", 0.8225, 0.7228, 0.3738], ["O", 0.8212, 0.9855, 0.3825], ["O", 0.7041, 0.8019, 0.3133], ["Zr", 0.2229, 0.1494, 0.4631], ["Al", 0.8453, 0.7487, 0.7258], ["O", 0.875, 0.2862, 0.6032], ["Zr", 0.7722, 0.2891, 0.3697], ["O", 0.1181, 0.4122, 0.6857], ["O", 0.5675, 0.3195, 0.6715], ["Zr", 0.717, 0.3371, 0.6053], ["O", 0.0305, 0.8015, 0.5508], ["O", 0.2556, 0.165, 0.6261], ["O", 0.6019, 0.6832, 0.5517], ["O", 0.1715, 0.3001, 0.9075], ["O", 0.8714, 0.8481, 0.4845], ["Zr", 0.734, 0.6769, 0.4442], ["O", 0.1433, 0.721, 0.4645], ["Zr", 0.5355, 0.4835, 0.6995], ["O", 0.3539, 0.3062, 0.4143], ["O", 0.8779, 0.75, 0.6571], ["O", 0.3263, 0.7516, 0.7569], ["O", 0.6482, 0.3555, 0.3918], ["O", 0.0628, 0.1123, 0.7275], ["Zr", 0.1992, 0.8046, 0.7186], ["Zr", 0.2944, 0.7978, 0.3116], ["O", 0.6454, 0.9736, 0.7501], ["O", 0.3978, 0.8789, 0.6713], ["Zr", 0.2171, 0.532, 0.749], ["O", 0.3535, 0.9819, 0.5852], ["Zr", 0.7022, 0.7453, 0.6233], ["Al", 0.0915, 0.4658, 0.3558], ["Al", 0.9342, 0.3309, 0.6679], ["O", 0.237, 0.4918, 0.3913], ["O", 0.7082, 0.2455, 0.5276], ["O", 0.7493, 0.5307, 0.5774], ["O", 0.927, 0.1552, 0.8139], ["Al", 0.8741, 0.8917, 0.3444], ["O", 0.3916, 0.0973, 0.4712], ["O", 0.509, 0.288, 0.2159], ["Zr", 0.4894, 0.7624, 0.5156], ["O", 0.6407, 0.0842, 0.356], ["O", 0.0411, 0.8411, 0.7449], ["O", 0.1312, 0.9408, 0.4464], ["O", 0.611, 0.1291, 0.628], ["O", 0.3225, 0.5618, 0.4961], ["O", 0.2763, 0.9528, 0.3594], ["O", 0.6627, 0.7082, 0.703], ["O", 0.1489, 0.7604, 0.6459], ["O", 0.5311, 0.5264, 0.628], ["O", 0.1929, 0.1011, 0.8126], ["O", 0.0475, 0.5571, 0.5801], ["O", 0.8451, 0.9292, 0.5875], ["Al", 0.0194, 0.7954, 0.4857], ["O", 0.4092, 0.5914, 0.7197], ["O", 0.4848, 0.8466, 0.2921], ["O", 0.3353, 0.3315, 0.7114], ["O", 0.4448, 0.9025, 0.4812], ["O", 0.8739, 0.1191, 0.528], ["O", 0.8818, 0.6205, 0.4668], ["O", 0.007, 0.0228, 0.8918], ["O", 0.1572, 0.5981, 0.3109], ["O", 0.8334, 0.8808, 0.7659], ["Zr", 0.762, 0.0652, 0.6014], ["O", 0.3388, 0.3183, 0.5215], ["O", 0.543, 0.5374, 0.3737], ["Zr", 0.3018, 0.8994, 0.4317], ["Zr", 0.5929, 0.8903, 0.3553], ["Zr", 0.9621, 0.6692, 0.6046], ["O", 0.0568, 0.593, 0.7414], ["Al", 0.4955, 0.3513, 0.3739], ["Al", 0.6771, 0.6341, 0.3283], ["Zr", 0.2354, 0.0517, 0.3028], ["O", 0.7676, 0.5589, 0.7392], ["O", 0.4334, 0.2534, 0.3168], ["Al", 0.9229, 0.988, 0.5278], ["Al", 0.3108, 0.8183, 0.6122], ["O", 0.5123, 0.264, 0.5738], ["Zr", 0.3881, 0.5107, 0.4303], ["O", 0.2448, 0.9111, 0.2629], ["O", 0.5802, 0.5008, 0.4764], ["O", 0.2464, 0.165, 0.2302], ["O", 0.565, 0.727, 0.4444], ["O", 0.8577, 0.3062, 0.7317], ["Zr", 0.1205, 0.2226, 0.8375], ["Zr", 0.8502, 0.0972, 0.7468], ["O", 0.6361, 0.878, 0.6454], ["Al", 0.936, 0.1609, 0.3998], ["Zr", 0.5038, 0.0789, 0.5296], ["Al", 0.22, 0.2198, 0.5687], ["Al", 0.1514, 0.0296, 0.753], ["Al", 0.5845, 0.3426, 0.2752], ["O", 0.8745, 0.4665, 0.6602], ["O", 0.7119, 0.2899, 0.2892], ["Zr", 0.1623, 0.2509, 0.6726], ["O", 0.0395, 0.9884, 0.3192], ["O", 0.8207, 0.2068, 0.4337], ["O", 0.289, 0.0308, 0.7143], ["O", 0.9637, 0.4863, 0.392], ["O", 0.9697, 0.2813, 0.3491], ["Zr", 0.543, 0.4623, 0.5489], ["Zr", 0.5181, 0.8095, 0.7111], ["O", 0.595, 0.9541, 0.5535], ["O", 0.6711, 0.5182, 0.286], ["O", 0.9059, 0.1485, 0.6691], ["O", 0.1632, 0.3334, 0.593], ["O", 0.2022, 0.4134, 0.8045], ["O", 0.331, 0.6973, 0.575], ["H", 0.3495, 0.2201, 0.2192], ["H", 0.1963, 0.1008, 0.203], ["H", 0.5564, 0.3535, 0.1889], ["H", 0.688, 0.1971, 0.2779], ["H", 0.9969, 0.0571, 0.9243], ["H", 0.0719, 0.9889, 0.8971], ["H", 0.2082, 0.3986, 0.9136], ["H", 0.8855, 0.9009, 0.7969]]}, "structure_after_r2scan": {"lattice_angstrom": [[10.97, 0.0, 0.0], [-5.485, 9.5, 0.0], [0.0, 0.0, 26.597]], "sites_fractional": [["W", 0.1731, 0.6224, 0.0618], ["S", 0.84, 0.2885, 0.0022], ["S", 0.8396, 0.2882, 0.1204], ["W", 0.3397, 0.955, 0.0613], ["S", 0.0067, 0.6222, 0.0025], ["S", 0.0062, 0.6218, 0.1207], ["W", 0.1731, 0.1216, 0.061], ["S", 0.8397, 0.7886, 0.0025], ["S", 0.8393, 0.7879, 0.1207], ["W", 0.3398, 0.4553, 0.0611], ["S", 0.0051, 0.1208, 0.0028], ["S", 0.0069, 0.122, 0.1204], ["W", 0.5062, 0.7884, 0.0615], ["S", 0.1728, 0.4564, 0.0028], ["S", 0.1733, 0.4551, 0.1205], ["W", 0.5064, 0.2878, 0.0611], ["S", 0.1726, 0.9545, 0.0022], ["S", 0.1733, 0.9553, 0.1204], ["W", 0.6728, 0.6221, 0.0613], ["S", 0.3401, 0.2883, 0.0021], ["S", 0.3395, 0.2887, 0.1195], ["W", 0.8392, 0.9544, 0.0618], ["S", 0.5065, 0.6222, 0.0022], ["S", 0.506, 0.6214, 0.1204], ["W", 0.6732, 0.1216, 0.0612], ["S", 0.3396, 0.7882, 0.0025], ["S", 0.3399, 0.789, 0.1207], ["W", 0.8404, 0.4551, 0.0613], ["S", 0.5064, 0.1213, 0.0021], ["S", 0.5064, 0.1208, 0.12], ["W", 0.0061, 0.7883, 0.0616], ["S", 0.6734, 0.4553, 0.0024], ["S", 0.6738, 0.4556, 0.1198], ["W", 0.0063, 0.2886, 0.0614], ["S", 0.6731, 0.9546, 0.0025], ["S", 0.6726, 0.9551, 0.1206], ["Zr", 0.1612, 0.5048, 0.5507], ["Al", 0.8718, 0.4902, 0.7276], ["O", 0.1034, 0.0915, 0.5309], ["O", 0.0709, 0.1861, 0.4362], ["Al", 0.9921, 0.5604, 0.4528], ["O", 0.3856, 0.8175, 0.3847], ["Zr", 0.4171, 0.1355, 0.6488], ["Al", 0.8526, 0.2587, 0.4974], ["O", 0.0024, 0.4333, 0.494], ["O", 0.8221, 0.7313, 0.3727], ["O", 0.8177, 0.9925, 0.3835], ["O", 0.7006, 0.8097, 0.3136], ["Zr", 0.221, 0.1583, 0.4634], ["Al", 0.8444, 0.7581, 0.7257], ["O", 0.872, 0.2954, 0.6038], ["Zr", 0.7688, 0.295, 0.3697], ["O", 0.1176, 0.4223, 0.6859], ["O", 0.5672, 0.3312, 0.6712], ["Zr", 0.7156, 0.3477, 0.6057], ["O", 0.0265, 0.8111, 0.5506], ["O", 0.2523, 0.1755, 0.6254], ["O", 0.5994, 0.6939, 0.5519], ["O", 0.1693, 0.2913, 0.9069], ["O", 0.8679, 0.8573, 0.484], ["Zr", 0.7313, 0.686, 0.4431], ["O", 0.1397, 0.7283, 0.4652], ["Zr", 0.5333, 0.4927, 0.6998], ["O", 0.3547, 0.3176, 0.4156], ["O", 0.8752, 0.7603, 0.6571], ["O", 0.3262, 0.761, 0.7577], ["O", 0.6495, 0.3657, 0.3936], ["O", 0.0622, 0.1231, 0.7282], ["Zr", 0.1997, 0.8143, 0.7183], ["Zr", 0.2912, 0.8085, 0.3122], ["O", 0.6438, 0.9838, 0.7506], ["O", 0.3946, 0.8821, 0.6712], ["Zr", 0.2156, 0.5412, 0.7497], ["O", 0.3523, 0.9921, 0.5853], ["Zr", 0.6997, 0.7558, 0.6236], ["Al", 0.0889, 0.4745, 0.3559], ["Al", 0.9336, 0.3414, 0.6679], ["O", 0.2348, 0.4992, 0.3909], ["O", 0.7063, 0.2549, 0.5277], ["O", 0.7475, 0.5404, 0.5773], ["O", 0.9267, 0.1645, 0.8135], ["Al", 0.871, 0.9003, 0.3446], ["O", 0.3894, 0.1071, 0.4709], ["O", 0.4958, 0.2786, 0.2187], ["Zr", 0.4885, 0.7736, 0.5154], ["O", 0.6359, 0.0904, 0.3578], ["O", 0.0405, 0.8507, 0.7442], ["O", 0.1281, 0.9492, 0.447], ["O", 0.6082, 0.1391, 0.628], ["O", 0.3219, 0.5715, 0.4961], ["O", 0.2728, 0.9636, 0.3604], ["O", 0.6599, 0.7165, 0.7031], ["O", 0.1467, 0.7722, 0.6456], ["O", 0.5281, 0.5359, 0.628], ["O", 0.1983, 0.1116, 0.8109], ["O", 0.0456, 0.5672, 0.5803], ["O", 0.8418, 0.9377, 0.5875], ["Al", 0.0149, 0.8038, 0.4856], ["O", 0.406, 0.5991, 0.7195], ["O", 0.4809, 0.8532, 0.2934], ["O", 0.3329, 0.3399, 0.7111], ["O", 0.4421, 0.9122, 0.4815], ["O", 0.8715, 0.1284, 0.5285], ["O", 0.878, 0.6292, 0.4662], ["O", 0.0019, 0.0095, 0.8828], ["O", 0.1534, 0.6081, 0.3112], ["O", 0.8312, 0.8895, 0.7654], ["Zr", 0.759, 0.0748, 0.6018], ["O", 0.3367, 0.3279, 0.5218], ["O", 0.5451, 0.5469, 0.3749], ["Zr", 0.2977, 0.9075, 0.4323], ["Zr", 0.5887, 0.8961, 0.3568], ["Zr", 0.9603, 0.6798, 0.6047], ["O", 0.0567, 0.6032, 0.7407], ["Al", 0.4964, 0.3604, 0.3758], ["Al", 0.6749, 0.642, 0.3279], ["Zr", 0.2334, 0.0644, 0.3043], ["O", 0.7671, 0.5692, 0.7392], ["O", 0.4337, 0.2619, 0.3191], ["Al", 0.9192, 0.9961, 0.5278], ["Al", 0.3083, 0.8278, 0.6121], ["O", 0.5103, 0.2739, 0.5745], ["Zr", 0.3862, 0.5207, 0.4305], ["O", 0.2458, 0.9269, 0.264], ["O", 0.5776, 0.5136, 0.4769], ["O", 0.2382, 0.1944, 0.2373], ["O", 0.5629, 0.7389, 0.4434], ["O", 0.857, 0.3167, 0.7315], ["Zr", 0.1213, 0.2292, 0.8355], ["Zr", 0.8484, 0.1069, 0.7467], ["O", 0.6357, 0.8892, 0.6463], ["Al", 0.9338, 0.1687, 0.3997], ["Zr", 0.5017, 0.0894, 0.5294], ["Al", 0.2159, 0.2305, 0.5685], ["Al", 0.1515, 0.039, 0.7517], ["Al", 0.5798, 0.3482, 0.2757], ["O", 0.8741, 0.4777, 0.6602], ["O", 0.7109, 0.2999, 0.2899], ["Zr", 0.1594, 0.2605, 0.6725], ["O", 0.0357, 0.9989, 0.3192], ["O", 0.8199, 0.2147, 0.4341], ["O", 0.2881, 0.04, 0.7129], ["O", 0.9613, 0.4943, 0.3922], ["O", 0.9663, 0.2893, 0.349], ["Zr", 0.5402, 0.4726, 0.5493], ["Zr", 0.5165, 0.8181, 0.7121], ["O", 0.5924, 0.9641, 0.5538], ["O", 0.6635, 0.5245, 0.2851], ["O", 0.9051, 0.1588, 0.6692], ["O", 0.1605, 0.3447, 0.5929], ["O", 0.2024, 0.4222, 0.805], ["O", 0.3284, 0.7082, 0.5743], ["H", 0.3355, 0.233, 0.2221], ["H", 0.1681, 0.1508, 0.2112], ["H", 0.5456, 0.3252, 0.1885], ["H", 0.6929, 0.2115, 0.2757], ["H", 0.9895, 0.0274, 0.9176], ["H", 0.0737, 0.9831, 0.8826], ["H", 0.2074, 0.3887, 0.9157], ["H", 0.8797, 0.9075, 0.7971]]}, "definitions": "The barrier for holes is the channel's valence edge less the insulator's, and that for electrons is the insulator's conduction edge less the channel's. By our own rule, the glass's valence edge passes over one filled level for every 20 anions, which in oxides usually puts it 0.2 to 0.7 eV under the highest, and with nitrogen can put it further. Its conduction edge passes over up to as many empty levels that are spread over fewer than ten atoms.", "run_times": ["r²SCAN and HSE06 on the channel in our DFT code, 2 runs (3 to 12 atoms): 22 to 28 s each on 16 vCPUs (AMD EPYC, Intel Xeon).", "melt, quench and vibrations of the glass with PET-MAD, 6 runs (112 atoms): 2,454 to 3,212 s each on 4 vCPUs (AMD EPYC).", "r²SCAN relaxation of the glass in our DFT code, 6 runs (112 atoms): 98 to 473 s each on 16 vCPUs (AMD EPYC, Intel Xeon).", "levels of the glass in our DFT code, once with HSE06 and twice with dielectric-dependent PBE0, 6 runs (112 atoms): 279 to 484 s each on 16 vCPUs (AMD EPYC, Intel Xeon).", "melt and quench of the film with PET-MAD, 16 runs (124 atoms): 737 to 2,290 s each on 4 vCPUs (AMD EPYC, Intel Xeon).", "relaxation of the sheet on the film with PET-MAD and D3, 16 runs (160 atoms): 264 to 735 s each on 4 vCPUs (AMD EPYC, Intel Xeon).", "r²SCAN+rVV10 relaxation of the stack in our DFT code, 16 runs (160 atoms): 63 to 152 s each on 16 vCPUs (AMD EPYC, Intel Xeon)."]}